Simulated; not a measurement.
{"formula": "Fr4Mn3F10", "space_group": "I4/mmm", "property": "magnetocrystalline anisotropy and orbital moments", "method": {"name": "r²SCAN with spin–orbit coupling, in the projected form, by second variation", "program": "dft", "known_error": "On insulators with first-row d³ or high-spin d⁵ ions in our tests, it missed the measured anisotropy by up to 0.35 meV per magnetic atom. On eight of those in the DFT code, second variation missed by up to 0.13 meV, which was half of that crystal's measured value, and gave the wrong sign for one with a tiny anisotropy. r²SCAN has no unique form for spins that can tilt. On 60 random magnets with small cells, in the DFT code but with older PAW data and coarser k-meshes, the spin–orbit part in its multicollinear form, which we trust less, differed from the projected form's by a median of 21%, and had the other sign for 6. In the projected form, second variation came within 10% of self-consistent runs for 56 of the 58 of those that had both."}, "notes": ["With so heavy an element, second variation can be a third off a self-consistent result.", "The anisotropy is for 0 K, and includes the dipolar energy. We haven't tested the orbital moments against measurements.", "The remaining notes are on the crystal's structure and ground state.", "Nearly all the compounds of Fr from which the hull is built are copies of like elements' compounds, so a missing competing phase is likelier than usual.", "In our tests on five chlorides and bromides, the gap in r²SCAN with a U was up to 1.5 eV too narrow. We have tested no fluoride, whose gap may be several eV too narrow.", "r²SCAN+U can choose the wrong magnetic order, or give one to a crystal that really has none."], "values": {"anisotropy_constant_MJ_per_m3": 0.03, "anisotropy_energy_meV_per_magnetic_atom": 0.019, "easy_axis": "c", "direction_is_clear_of_the_known_error": false, "orbital_moments_μB": {"spins along c": {"Mn1": 0.002, "Mn2": 0.002}, "spins along [110]": {"Mn1": 0.002, "Mn2": 0.002}}}, "structure": {"cell": {"a": 4.384, "c": 32.681}, "sites": [["Fr", "4e", 0, 0, 0.2966], ["Fr", "4e", 0, 0, 0.4326], ["Mn", "2a", 0, 0, 0], ["Mn", "4e", 0, 0, 0.1337], ["F", "4c", 0, 0.5, 0], ["F", "4e", 0, 0, 0.0667], ["F", "4e", 0, 0, 0.1974], ["F", "8g", 0, 0.5, 0.1351]], "relaxed_in": "r²SCAN+U (U = 1.7 eV on Mn)", "starting_structure": "a guess, made by putting other elements into another crystal's structure, with its cell estimated from like compounds, by learned potentials and a fit to DFT's volumes"}, "ground_state": {"method": "r²SCAN+U", "program": "dft", "energy_above_hull_meV_per_atom": 10, "magnetic_order": "antiferromagnetic"}, "notes_on_the_results": {"notes": ["In the calculated order, spins are opposed in all of the Mn1–Mn2 pairs at 4.37 Å and in all of the Mn1–Mn1 pairs at 4.38 Å. An element's sites are numbered as they come in the structure. The real crystal's pattern can be another.", "Spin–orbit coupling is added to the collinear state by second variation. In r²SCAN the spin moments within atomic spheres are Mn1 ±4.30, Mn2 ±4.20, F3 ±0.04 μB. This calculation leaves out the U, so its moments and gap differ from the ground state's. Without spin–orbit coupling, and on a rough k-mesh, the gap is about 3.6 eV.", "The easiest direction comes out as c. Spins along [110] cost 0.0195 meV per magnetic atom more, and along [1 −1 0], the hardest, 0.0195. The barrier between the first two is K = 0.0298 MJ/m³. K is less than semilocal functionals usually miss by in an insulator, so which direction is easier isn't settled. The order has less symmetry than the crystal, and this is for the domain whose spins are reversed by the shortest step along [1 −1 1] and kept by that along [111].", "In meV per magnetic atom, the energy along [110] less that along c is made of +0.0071 from spin–orbit coupling in second variation and +0.0124 from the dipolar fields between the atoms (without a sample's shape). Half the change in each element's spin–orbit energy is Fr +0.0037, Mn +0.0063, F −0.0029. That splits what two elements cause together equally between them, and would add up to the first part if second order were exact.", "Orbital moments are means over a site's atoms, projected on orthogonalised (Löwdin) atomic orbitals, in second variation, and positive where parallel to the atom's spin.", "The dipolar part is summed over the spin density of the run without spin–orbit coupling. It leaves out each atom's field on itself, taking an atom to be all the points that lie nearest to it. With touching spheres as the atoms, it would be +0.0093 meV per magnetic atom, in place of +0.0124.", "In its projected form, r²SCAN sees the spin density only along the direction that is being tested, so a tilt of the spins away from that direction has no exchange field.", "The finest k-mesh has 160 points, with a smearing of 0.05 eV. The directions are compared by their free energies at that smearing. The PAW data and the cutoff, of 627 eV, are the defaults of the DFT code."]}, "run_times": {"this_property": ["r²SCAN single point (34 atoms, 20 k-points, spin-polarised): 20 s on 8 vCPUs (Intel Xeon).", "NumPy and SciPy, dipolar sum over the spin density: 22 s on 8 vCPUs (Intel Xeon).", "r²SCAN single point with force-theorem magnetic anisotropy, continued from the converged state, 2 runs (34 atoms, 20 k-points, spin-polarised): 92 s and 4.2 min (160-point k-mesh for the non-self-consistent bands) on 8 vCPUs (Intel Xeon).", "Together these used 51 vCPU-minutes."]}}